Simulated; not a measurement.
{"property": "XPS core-level shifts at a defect", "host": "wurtzite GaN", "formula": "GaN", "space_group": "P6_3mc", "defect": "In on a site of Ga next to a vacancy of N", "symbol": "In_Ga–v_N(+3)", "charge": 3, "series": ["Core-level shifts of In in wurtzite GaN", "Core-level shifts of the host's atoms around a guest on a site of Ga next to a vacancy of N in wurtzite GaN"], "method": "Every value is calculated by DFT, and not measured, in the plane-wave PAW program VASP 6.6.1. The cell has 156 sites, on a lattice from r²SCAN in our DFT code, with one mean-value k-point, a cutoff of 410 eV, a finer grid for the density than usual and the PAW files Ga_d_GW, In_d and N. The start is the lowest state of this charge in an earlier search of many sites, shapes and spins, in r²SCAN and HSE06. Its relaxation is in the meta-GGA r²SCAN, as a closed shell. That state's bonds, charges and core levels are used to choose at most three atoms, within 5.5 Å of the defect. On that structure, r²SCAN, the screened hybrid HSE06 and the GGA PBEsol give each one's binding energy as the difference of two total energies (ΔSCF), without and with a whole core hole. Its electron leaves the cell, the valence electrons relax, and the atoms and the other core electrons are held. The hole has no spin, and there is no spin–orbit coupling. Such an energy holds a constant of the PAW file, so only its shift is given, from a reference in the same supercell. Our own code aligns each cell with the perfect one by its far atoms' core levels, and takes out the potential of a charged defect's images, as Kumagai and Oba's point charges (Phys. Rev. B 89, 195205) in the crystal's calculated static permittivity. Bader charges are from critic2, with the smooth valence density summed in the whole density's basins, so they can differ from all-electron ones. The warm-ups start from neutral atoms' density, which in a charged cell draws a harmless warning from VASP's mixer (BRMIX).", "definitions": "A positive shift is to a higher binding energy. It's that between two peaks of one sample, with one Fermi level, in the limit of few defects. A defect that moves the Fermi level also moves all the peaks together, which isn't counted. A charged defect's own potential is counted, with no screening by free carriers or by a nearby defect of the other sign. The initial-state part is from the Kohn–Sham core level in the ground state, and the screening part is the rest, which is negative where the electrons screen the hole better than at the reference. The final state is the one that an SCF with a closed shell reached, and there are no satellites, widths or intensities. Few atoms lie beside a dilute defect, so a shift doesn't show that its peak could be seen. A small v is a vacancy.", "lab_check": "This method missed its lab check, whose mark was a mean miss of 25%. On 36 shifts of a host's atom with one or two known bonds changed, r²SCAN's mean miss was 0.63 eV, or 56% of the measured shifts' mean size (59% in HSE06 and 52% in PBEsol). Of the 34 that were measured at 0.3 eV or more, it gave 33 the right sign and 1 almost no shift, but it gave the smaller shift of Si–H in silicon the wrong sign. All are lines of O, C, Si, Ge or As, so no metal's line was checked, and none was measured at a lone defect in a bulk crystal. They are of the same bond at a surface, at an interface or in a film, where its strain, screening and charge differ. Our shift was too large in 13 of the 14 where our defect was charged (mostly O–H), and too small in 15 of the 22 where it was neutral. On 6 shifts between two forms of a guest, mostly in heavily doped or implanted samples, r²SCAN's mean miss was 2.55 eV (89%), with every sign right. Most of that miss is from two shifts in SiO₂ between forms of opposite charge, which it made about 2.5 times too large.", "known_error": "In our tests in r²SCAN, a cell about twice as large moved 35 shifts at 16 charged defects by a mean 0.02 eV (1.5% of their mean size) and at most 0.08, and 12 shifts at 6 neutral ones by a mean 0.04 eV (6%) and at most 0.15, at a deep defect in silicon. A cutoff of 600 eV with harder PAW files for the light elements moved 20 shifts by a mean 0.01 eV (0.7%). Like atoms' core levels in the perfect cells differ by up to 0.04 eV, and mostly by under 0.01, so a shift of under 0.1 eV means little. Searching 61 defects again, with three times the random moves, found a lower state at 7 of their 183 stable charges (4%).", "lines": [{"line": "In 3d", "atom": "In1", "which": "the defect's own In", "neighbours_in_r²SCAN": "3 N at 2.05 to 2.07 Å", "Bader_charge_in_r²SCAN_e": 1.4, "against": "the line of In_Ga(0) in the same crystal", "note": "With the hole the lowest empty level lies only 0.07 eV in r²SCAN and 0.03 eV in PBEsol above the highest filled one, at this k-point. So some charge may have fallen towards that hole, or another final state may lie close by, and this shift is less sure.", "shift_eV": {"r²SCAN": 1.93, "HSE06": 2.12, "PBEsol": 1.81}, "agreement_between_methods": "The three methods agree on the sign. They span 0.31 eV, or 16% of their mean size.", "parts_in_r²SCAN_eV": {"initial_state": 2.13, "screening": -0.2}, "alignment_and_images_included_in_r²SCAN_eV": 0.92, "reference_sites_in_r²SCAN": [{"neighbours": "4 N at 2.10 to 2.11 Å", "Bader_charge_e": 1.55}]}, {"line": "N 1s", "atom": "N4", "which": "the N whose bonds the defect changes most, or one of several such, which is on or near a site of its own, 2.1 Å from the nearest part of the defect", "neighbours_in_r²SCAN": "3 Ga at 1.92 to 1.97 Å and 1 In at 2.07 Å", "Bader_charge_in_r²SCAN_e": -1.55, "against": "the line of N in the perfect crystal", "shift_eV": {"r²SCAN": 1.09, "HSE06": 1.16, "PBEsol": 1.06}, "agreement_between_methods": "The three methods agree on the sign. They span 0.10 eV, or 9% of their mean size.", "parts_in_r²SCAN_eV": {"initial_state": 1.3, "screening": -0.21}, "alignment_and_images_included_in_r²SCAN_eV": 0.97, "reference_sites_in_r²SCAN": [{"neighbours": "4 Ga at 1.95 Å", "Bader_charge_e": -1.61}]}, {"line": "Ga 2p", "atom": "Ga5", "which": "the Ga whose bonds the defect changes most, or one of several such, which is on or near a site of its own, 2.3 Å from the nearest part of the defect", "neighbours_in_r²SCAN": "3 N at 1.87 to 1.88 Å", "Bader_charge_in_r²SCAN_e": 1.47, "against": "the line of Ga in the perfect crystal", "shift_eV": {"r²SCAN": 1.94, "HSE06": 2.08, "PBEsol": 1.87}, "agreement_between_methods": "The three methods agree on the sign. They span 0.21 eV, or 11% of their mean size.", "parts_in_r²SCAN_eV": {"initial_state": 2.09, "screening": -0.15}, "alignment_and_images_included_in_r²SCAN_eV": 0.96, "reference_sites_in_r²SCAN": [{"neighbours": "4 N at 1.95 Å", "Bader_charge_e": 1.61}]}], "structure_in_r²SCAN": {"shape": "One In lies on a 4-fold site of Ga, with 3 N at 2.05 to 2.07 Å. A 4-fold site of N is empty, 2.13 Å from the In.", "largest_force_eV_per_Å": 0.03, "triplet_above_the_closed_shell_at_this_structure_and_k_point_eV": 0.99, "nearest_and_most_shifted_atoms": {"columns": "atom, x, y and z (Å from the defect's middle), Bader charge (e), and initial-state shift (eV; Ga 2p, In 3d and N 1s) from its own site in the perfect crystal, or for one of the defect's own atoms from its reference", "rows": ["In1 -0.876 0.505 0.340 +1.40 +2.13", "N2 -2.432 -0.604 -0.413 -1.55 +1.23", "N3 -0.687 2.409 -0.410 -1.55 +1.25", "N4 -0.697 0.401 2.395 -1.55 +1.30", "Ga5 0.871 -2.714 0.427 +1.47 +2.09", "Ga6 2.795 0.607 0.434 +1.47 +2.08", "Ga7 0.872 -0.502 -2.776 +1.50 +1.98", "Ga8 -2.336 3.233 0.296 +1.61 +0.96", "Ga9 -3.973 0.408 0.298 +1.61 +0.94", "Ga10 -0.708 2.290 2.945 +1.62 +0.92", "Ga11 -2.340 -0.532 2.945 +1.62 +0.91", "N12 2.479 -3.256 -0.348 -1.58 +1.38", "N13 -0.749 0.436 -2.912 -1.59 +1.45", "N14 0.877 -2.346 2.266 -1.58 +1.44", "N15 4.068 -0.512 -0.347 -1.58 +1.37", "N16 -0.738 -3.259 -0.352 -1.58 +1.45", "N17 2.459 2.270 -0.350 -1.58 +1.44", "N18 2.478 0.417 2.273 -1.58 +1.44"]}, "references": {"In_Ga(0)": "One In lies on a 4-fold site of Ga, with 4 N at 2.10 to 2.11 Å."}, "primitive_cell_Å": ["3.1839 0.0000 0.0000", "-1.5920 2.7574 0.0000", "0.0000 0.0000 5.1846"], "supercell_matrix": [[3, -1, 1], [-2, -3, 2], [1, -2, -2]], "nearest_image_Å": 12.6}, "run_times": ["r²SCAN relaxation in VASP, with core levels and a triplet's single point, 2 runs (155 to 156 atoms): 978 to 1,417 s each on 16 vCPUs (AMD EPYC).", "r²SCAN relaxation of the perfect cell in VASP, with core levels (156 atoms): 701 s on 16 vCPUs (AMD EPYC).", "r²SCAN single point in VASP, and its Bader charges in critic2, 3 runs (155 to 156 atoms): 422 to 605 s each on 16 vCPUs (AMD EPYC).", "r²SCAN single points without a core hole and with each, in VASP, from a semilocal warm-up, 4 runs (155 to 156 atoms): 970 to 2,938 s each on 16 vCPUs (AMD EPYC, Intel Xeon).", "HSE06 single point without a core hole, in VASP, from a semilocal warm-up, 3 runs (155 to 156 atoms): 2,803 to 3,034 s each on 16 vCPUs (AMD EPYC).", "HSE06 single point with a core hole, in VASP, from a semilocal warm-up, 6 runs (155 to 156 atoms): 1,786 to 3,708 s each on 16 vCPUs (AMD EPYC, Intel Xeon).", "PBEsol single points without a core hole and with each, in VASP, from a semilocal warm-up, 4 runs (155 to 156 atoms): 486 to 1,256 s each on 16 vCPUs (AMD EPYC, Intel Xeon).", "PBEsol single point without a core hole, in VASP, from a semilocal warm-up (156 atoms): 181 s on 16 vCPUs (Intel Xeon)."]}